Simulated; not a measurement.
{"formula": "SrMg3Si2", "space_group": "C2/m", "property": "phonon spectrum", "method": {"name": "harmonic phonons by finite displacements in r²SCAN", "program": "The DFT code for the forces and phonopy 4.13 for the interpolation, with our own scripts for the force constants and sums", "known_error": "In our tests on crystals that r²SCAN makes metals without moments, the entropy at 298 K was typically 2% from the measured one and at worst 13% too low (13 crystals), the highest optical frequency at Γ, without any longitudinal shift, typically 4% and at worst 14% (14), and the zone's boundary wasn't tested."}, "notes": ["The force constants are from frozen waves at 6 distinct wavevectors, on a superlattice that is at least 8 Å across.", "The electrons are smeared by 0.15 eV, which weakens any anomaly that comes from the Fermi surface.", "On a superlattice under 10 Å across the displacements may be off by 5% or more, since it has few of the long waves on which they rest.", "The sums over the modes are given whether or not the crystal survives to each temperature, and leave out anharmonicity, thermal expansion and the electrons' part.", "The k-points can move a metal's low modes far: in our tests a denser mesh raised one by half in one metal, and made a large imaginary one real in another.", "An instability that the Fermi surface causes between the calculated wavevectors could be missed, as could a weak one to a uniform strain.", "The Debye temperature is that of a Debye spectrum with the same mean frequency, and can lie far from the usual one, which rests on the sound waves.", "The dispersion's lines are in the reciprocal axes of the conventional cell, and run from Γ up to the wave that doubles the primitive cell. A point with * is interpolated, which is least sure for the lowest branches, and can make a real mode imaginary. On a superlattice under 10 Å across, a low mode with * can be off by half or more, as one was in our test of HfVGe.", "Wavevectors q are in the reciprocal axes of the conventional cell."], "values": {"has_imaginary_modes": false, "highest_frequency_cm-1": 367, "optical_frequencies_at_gamma_cm-1": [78, 82, 83, 87, 89, 95, 105, 115, 116, 131, 131, 134, 136, 136, 140, 151, 154, 159, 161, 173, 180, 183, 196, 206, 209, 213, 215, 218, 218, 221, 222, 225, 232, 243, 245, 254, 262, 264, 271, 273, 278, 279, 282, 289, 290, 295, 310, 313, 322, 342, 364], "frequencies_at_zone_boundary_cm-1": {"q = (0, 0, 1/2)": [51, 56, 58, 59, 76, 78, 89, 90, 94, 104, 109, 112, 118, 123, 125, 135, 140, 148, 156, 156, 157, 161, 169, 178, 190, 196, 200, 203, 209, 210, 215, 216, 224, 230, 230, 239, 242, 247, 250, 262, 265, 274, 276, 276, 278, 281, 289, 294, 294, 311, 312, 319, 339, 364], "q = (1, 0, 0)": [59, 61, 61, 64, 84, 88, 90, 91, 98, 108, 112, 119, 122, 125, 131, 134, 139, 152, 155, 156, 159, 162, 167, 182, 184, 187, 199, 200, 212, 214, 218, 220, 220, 221, 224, 235, 239, 245, 254, 257, 264, 271, 273, 274, 276, 277, 288, 290, 294, 306, 322, 327, 338, 366], "q = (1, 0, 1/2)": [64, 70, 71, 74, 75, 78, 90, 92, 95, 100, 102, 116, 119, 125, 127, 133, 145, 151, 157, 159, 165, 171, 172, 180, 188, 191, 192, 198, 208, 208, 212, 219, 221, 222, 227, 232, 239, 249, 257, 257, 268, 271, 273, 274, 278, 281, 290, 291, 294, 300, 322, 328, 339, 365], "q = (1/2, 1/2, 1/2)": [77, 79, 81, 89, 93, 94, 98, 99, 106, 116, 117, 129, 132, 141, 149, 154, 162, 163, 167, 170, 172, 176, 180, 184, 185, 191, 197, 204, 206, 208, 208, 213, 216, 220, 229, 232, 234, 247, 248, 260, 263, 268, 271, 281, 282, 284, 285, 286, 287, 315, 322, 324, 338, 367], "q = (1/2, 1/2, 0)": [78, 79, 84, 88, 93, 93, 99, 100, 107, 114, 118, 125, 135, 147, 148, 155, 156, 166, 167, 168, 174, 177, 180, 182, 185, 187, 199, 204, 205, 205, 209, 218, 220, 222, 224, 231, 237, 241, 252, 260, 262, 266, 274, 277, 279, 282, 283, 288, 289, 316, 322, 322, 339, 366]}, "dispersion_cm-1": {"(ζ, 0, 0)": {"ζ = 0": [0, 0, 0, 78, 82, 83, 87, 89, 95, 105, 115, 116, 131, 131, 133, 136, 136, 140, 151, 154, 159, 161, 173, 180, 183, 196, 206, 209, 213, 215, 218, 218, 221, 222, 225, 232, 243, 245, 255, 262, 264, 271, 273, 278, 279, 282, 289, 290, 295, 310, 313, 322, 342, 364], "ζ = 1/2*": [33, 34, 59, 74, 79, 86, 88, 89, 96, 108, 113, 115, 123, 129, 133, 134, 143, 145, 151, 155, 162, 163, 170, 174, 188, 193, 198, 209, 211, 214, 216, 218, 221, 222, 224, 234, 241, 251, 253, 259, 267, 268, 274, 277, 277, 278, 289, 290, 295, 305, 321, 323, 340, 365], "ζ = 1": [59, 61, 61, 64, 84, 88, 90, 91, 98, 108, 112, 119, 122, 125, 131, 134, 139, 152, 155, 156, 159, 162, 167, 182, 184, 187, 199, 200, 212, 214, 218, 220, 220, 221, 224, 235, 239, 245, 254, 257, 264, 271, 273, 274, 276, 277, 288, 290, 294, 306, 322, 327, 338, 366]}, "(0, ζ, 0)": {"ζ = 0": [0, 0, 0, 78, 82, 83, 87, 89, 95, 105, 115, 116, 131, 131, 133, 136, 136, 140, 151, 154, 159, 161, 173, 180, 183, 196, 206, 209, 213, 215, 218, 218, 221, 222, 225, 232, 243, 245, 255, 262, 264, 271, 273, 278, 279, 282, 289, 290, 295, 310, 313, 322, 342, 364], "ζ = 1/2*": [78, 79, 84, 88, 92, 94, 98, 101, 107, 114, 118, 128, 133, 146, 150, 152, 157, 163, 165, 169, 174, 179, 180, 182, 186, 188, 198, 201, 204, 206, 212, 215, 221, 221, 224, 230, 238, 244, 250, 258, 265, 267, 272, 278, 280, 281, 284, 288, 290, 316, 322, 323, 339, 366], "ζ = 1": [59, 61, 61, 64, 84, 88, 90, 91, 98, 108, 112, 119, 122, 125, 131, 134, 139, 152, 155, 156, 159, 162, 167, 182, 184, 187, 199, 200, 212, 214, 218, 220, 220, 221, 224, 235, 239, 245, 254, 257, 264, 271, 273, 274, 276, 277, 288, 290, 294, 306, 322, 327, 338, 366]}, "(0, 0, ζ)": {"ζ = 0": [0, 0, 0, 78, 82, 83, 87, 89, 95, 105, 115, 116, 131, 131, 133, 136, 136, 140, 151, 154, 159, 161, 173, 180, 183, 196, 206, 209, 213, 215, 218, 218, 221, 222, 225, 232, 243, 245, 255, 262, 264, 271, 273, 278, 279, 282, 289, 290, 295, 310, 313, 322, 342, 364], "ζ = 1/4*": [29, 31, 44, 71, 77, 83, 89, 89, 95, 104, 112, 114, 124, 128, 128, 137, 138, 147, 151, 154, 159, 159, 171, 182, 186, 191, 204, 208, 211, 211, 215, 217, 223, 226, 228, 237, 242, 246, 252, 262, 264, 272, 274, 277, 278, 281, 289, 292, 295, 311, 312, 321, 341, 364], "ζ = 1/2": [51, 56, 58, 59, 76, 78, 89, 90, 94, 104, 109, 112, 118, 123, 125, 135, 140, 148, 156, 156, 157, 161, 169, 178, 190, 196, 200, 203, 209, 210, 215, 216, 224, 230, 230, 239, 242, 247, 250, 262, 265, 274, 276, 276, 278, 281, 289, 294, 294, 311, 312, 319, 339, 364]}}, "density_of_states": {"bin_width_cm-1": 20, "percent_of_modes": [0, 0, 1, 5, 9, 6, 7, 7, 7, 8, 10, 8, 6, 9, 8, 3, 5, 0, 2]}, "mean_frequency_cm-1": 197, "mean_frequency_by_element_cm-1": {"Sr": 97, "Mg": 215, "Si": 220}, "debye_temperature_of_the_mean_frequency_K": 379, "widest_gap_cm-1": 22, "branch_groups": [{"branches": 52, "range_cm-1": [0, 328], "kinetic_energy_percent": {"Mg": 50, "Si": 33, "Sr": 17}}, {"branches": 1, "range_cm-1": [337, 342], "kinetic_energy_percent": {"Mg": 63, "Si": 37}}, {"branches": 1, "range_cm-1": [364, 367], "kinetic_energy_percent": {"Mg": 57, "Si": 43}}], "zero_point_energy_meV_per_atom": 36.7, "vibrational_free_energy_meV_per_atom": {"50 K": 36, "100 K": 34, "200 K": 18, "298 K": -8, "600 K": -129, "1000 K": -349}, "vibrational_entropy_J_per_K_mol_atoms": {"50 K": 2.2, "100 K": 8.6, "200 K": 20.8, "298 K": 29.6, "600 K": 46.2, "1000 K": 58.8}, "isochoric_heat_capacity_J_per_K_mol_atoms": {"50 K": 5.2, "100 K": 13.6, "200 K": 20.8, "298 K": 22.9, "600 K": 24.4, "1000 K": 24.8}, "isochoric_specific_heat_at_298_K_J_per_g_K": 0.635, "mean_on_site_force_constant_N_per_m": {"Sr": 54, "Mg": 73, "Si": 88}, "rms_displacement_along_one_axis_at_298_K_Å": {"Sr": 0.106, "Mg": 0.105, "Si": 0.095}, "rms_displacement_along_one_axis_at_0_K_Å": {"Sr": 0.046, "Mg": 0.061, "Si": 0.056}, "rms_displacement_by_axis_at_298_K_Å": {"Sr": {"a": 0.107, "b": 0.103, "c": 0.11}, "Mg": {"a": 0.1, "b": 0.104, "c": 0.11}, "Si": {"a": 0.094, "b": 0.093, "c": 0.096}}}, "structure": {"cell": {"a": 17.832, "b": 4.351, "c": 10.921, "beta": 104.17}, "sites": [["Sr", "2a", 0, 0, 0], ["Sr", "4i", 0.1545, 0, 0.7039], ["Mg", "2d", 0, 0.5, 0.5], ["Mg", "4i", 0.0432, 0, 0.3417], ["Mg", "4i", 0.2143, 0, 0.3933], ["Mg", "4i", 0.323, 0, 0.027], ["Mg", "4i", 0.3759, 0, 0.7879], ["Si", "4i", 0.1969, 0, 0.1359], ["Si", "4i", 0.3571, 0, 0.5346], ["Si", "4i", 0.4675, 0, 0.2117]], "relaxed_in": "r²SCAN", "starting_structure": "a calculated one from the Alexandria database"}, "ground_state": {"method": "r²SCAN", "program": "dft", "energy_above_hull_meV_per_atom": 52, "magnetic_order": "none"}, "notes_on_the_results": {"notes": ["The zone's boundary is listed only where a wave doubles the cell. The softest mode there has 49% of its kinetic energy on Sr, 32% on Mg and 19% on Si, and moves the atoms mostly along a."]}, "run_times": {"this_property": ["r²SCAN single point, 154 runs: from 16 s (18 atoms, 120 k-points) to 2.0 min (36 atoms, 60 k-points) on 16 vCPUs, summing to 2.6 h.", "phonopy, phonon spectrum and thermal properties from given force constants (18 atoms): 3 s on 4 vCPUs (AMD EPYC).", "phonopy, phonon density of states from given force constants (18 atoms): 3 s on 4 vCPUs (AMD EPYC).", "phonopy, phonon dispersion from given force constants (18 atoms): 2 s on 4 vCPUs (AMD EPYC).", "Together these used 41 vCPU-hours."]}}